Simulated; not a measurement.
{"formula": "LaAu2Bi", "space_group": "P6_3/mmc", "property": "Bader charges", "method": {"name": "r²SCAN+rVV10, with Bader's analysis of the density", "program": "our DFT code", "known_error": "In our tests on over 100 crystals, our DFT code's and VASP's mean charges of an element differed by 0.01 e in the median, and by about 0.3 e at most, in perchlorates, where our DFT code's match a calculation with all the electrons."}, "notes": ["A Bader charge is not an oxidation state: in a salt it's usually smaller, and in an alloy it also counts how the atoms share the space.", "Our own script averages the atoms' charges, and gives any maximum of the density on a bond between two like atoms of a non-metal or metalloid to those atoms.", "Electrons between the atoms, as in an electride, count as an atom's unless the density has a maximum there.", "The values leave out spin–orbit coupling."], "structure": {"cell": {"a": 4.912, "c": 9.534}, "sites": [["La", "2c", "1/3", "2/3", 0.25], ["Au", "4f", "1/3", "2/3", 0.604], ["Bi", "2a", 0, 0, 0]], "relaxed_in": "r²SCAN+rVV10", "starting_structure": "a calculated one from the Open Quantum Materials Database"}, "values": {"mean_charges_e": {"La": 1.66, "Au": -0.81, "Bi": -0.05}, "mean_basin_volumes_Å3": {"La": 21.8, "Au": 24.6, "Bi": 28.7}}, "ground_state": {"method": "r²SCAN+rVV10", "program": "our DFT code", "energy_above_hull_meV_per_atom": 13, "magnetic_order": "none"}, "run_times": {"this_property": ["Our DFT code, r²SCAN+rVV10 single point with Bader charges (8 atoms, 600 k-points): 25 s on 4 vCPUs (AMD EPYC)."]}}